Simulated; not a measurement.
{"series": "recombinative desorption, as the site changes (reaction: H* + H* → H₂(g); crystal: Si; face: (001)-2×1; cover of the other sites: H; strain: strained by +3.0% in its plane)", "what_changes": "the site", "about": "These values are gathered from the members' own records, and the series may have further members that aren't given here. A pair of members is compared in the methods that have both. The methods disagree on it if two put it in opposite orders, each by more than any stated margin, and it's otherwise too close to tell if one is within that margin. Signs are counted likewise. A percentage is null where the mean size is within the margin. Agreement between methods doesn't show that they're right.", "quantities": [{"quantity": "the barrier from the lowest earlier minimum on the surface to the saddle, in eV", "methods_and_checks": [{"for": ["at neighbouring atoms of two dimers in one row (Si–H and Si–H)"], "about": "Plane-wave PAW DFT on slabs in the DFT code, with no zero-point terms. A learned potential proposed the structures, r²SCAN+rVV10 converged them, and any other method is a single point on those. This sort of step missed our check against measurements. Against 6 measured barriers to the desorption of H₂ from Si, Ge and diamond, and of HCl and HBr from Ge, with zero-point terms added and the lowest of our mechanisms for each, r²SCAN+rVV10 was off by 0.33 eV on average (15% of their mean size), and too high in 4. On the same structures the error was 0.34 eV (15%) in HSE06-D3(BJ), 0.43 eV (19%) in rev-vdW-DF2, 0.49 eV (21%) in RPBE. Of 8 differences over 0.3 eV between those cases, r²SCAN+rVV10 had the right sign in 8, and was off by 0.63 eV (39%) on average. Most of the references rest on desorption peaks with an assumed prefactor, and are uncertain by about 15%. The largest misses, on diamond, are each for one mechanism. RPBE has no dispersion term, so can put a state that dispersion binds, as it does a large adsorbed molecule, far too high. The methods' agreement is therefore also counted without it."}, {"for": ["at the two atoms of one dimer (Si–H and Si–H)", "with both atoms from the first of two neighbouring top atoms that aren't dimerised (SiH–H and SiH–H)", "with one atom from each of two neighbouring top atoms that aren't dimerised (SiH–H and SiH–H)"], "about": "Plane-wave PAW DFT on slabs in the DFT code, with no zero-point terms. A learned potential proposed the structures, r²SCAN+rVV10 converged them, and any other method is a single point on those. This sort of step missed our check against measurements. Against 6 measured barriers to the desorption of H₂ from Si, Ge and diamond, and of HCl and HBr from Ge, with zero-point terms added and the lowest of our mechanisms for each, r²SCAN+rVV10 was off by 0.33 eV on average (15% of their mean size), and too high in 4. On the same structures the error was 0.34 eV (15%) in HSE06-D3(BJ), 0.43 eV (19%) in rev-vdW-DF2, 0.49 eV (21%) in RPBE. Of 8 differences over 0.3 eV between those cases, r²SCAN+rVV10 had the right sign in 8, and was off by 0.63 eV (39%) on average. Most of the references rest on desorption peaks with an assumed prefactor, and are uncertain by about 15%. The largest misses, on diamond, are each for one mechanism. RPBE has no dispersion term, so can put a state that dispersion binds, as it does a large adsorbed molecule, far too high. The methods' agreement is therefore also counted without it. A value “on a cluster” is a hybrid's on the slab, corrected to the named method on a cluster that is cut from it, and so isn't independent of that hybrid's."}], "members": [{"member": "at neighbouring atoms of two dimers in one row (Si–H and Si–H)", "r²SCAN+rVV10": 2.35, "HSE06-D3(BJ)": 2.34, "rev-vdW-DF2": 2.1, "RPBE": 2.14}, {"member": "at the two atoms of one dimer (Si–H and Si–H)", "r²SCAN+rVV10": 2.67, "CCSD(T) on a cluster": 2.85, "HSE06-D3(BJ)": 2.63, "rev-vdW-DF2": 2.5, "RPBE": 2.52, "ωB97M-V on a cluster": 2.84}, {"member": "with both atoms from the first of two neighbouring top atoms that aren't dimerised (SiH–H and SiH–H)", "note": "Its own record lists a doubt. Its saddle is very loose, or another motion's.", "r²SCAN+rVV10": 1.98, "CCSD(T) on a cluster": 2.14, "HSE06-D3(BJ)": 2.0, "rev-vdW-DF2": 1.87, "RPBE": 1.9, "ωB97M-V": 2.07}, {"member": "with one atom from each of two neighbouring top atoms that aren't dimerised (SiH–H and SiH–H)", "r²SCAN+rVV10": 2.69, "HSE06-D3(BJ)": 2.68, "rev-vdW-DF2": 2.62, "RPBE": 2.59, "ωB97M-V": 3.11}], "agreement": {"margin": 0.03, "all methods but RPBE and CCSD(T) on a cluster and ωB97M-V on a cluster": {"on_each_member's_sign": {"agree": 4, "disagree": 0}, "on_each_pair's_order": {"agree": 5, "disagree": 0, "too_close_to_tell": 1}}, "all methods": {"on_each_member's_sign": {"agree": 4, "disagree": 0}, "on_each_pair's_order": {"agree": 5, "disagree": 0, "too_close_to_tell": 1}}, "HSE06-D3(BJ) against r²SCAN+rVV10": {"on_each_member's_sign": {"agree": 4, "disagree": 0}, "on_each_pair's_order": {"agree": 5, "disagree": 0, "too_close_to_tell": 1}, "mean_difference": -0.01, "mean_absolute_difference_as_percent_of_the_mean_size": 0.8, "mean_absolute_difference_in_changes_between_members_as_percent_of_their_mean_size": 7.3}, "rev-vdW-DF2 against r²SCAN+rVV10": {"on_each_member's_sign": {"agree": 4, "disagree": 0}, "on_each_pair's_order": {"agree": 5, "disagree": 0, "too_close_to_tell": 1}, "mean_difference": -0.15, "mean_absolute_difference_as_percent_of_the_mean_size": 6.2, "mean_absolute_difference_in_changes_between_members_as_percent_of_their_mean_size": 24.5}, "ωB97M-V against r²SCAN+rVV10": {"on_each_member's_sign": {"agree": 2, "disagree": 0}, "on_each_pair's_order": {"agree": 1, "disagree": 0}, "mean_difference": 0.255, "mean_absolute_difference_as_percent_of_the_mean_size": 10.9, "mean_absolute_difference_in_changes_between_members_as_percent_of_their_mean_size": 46.5}, "RPBE against r²SCAN+rVV10": {"on_each_member's_sign": {"agree": 4, "disagree": 0}, "on_each_pair's_order": {"agree": 5, "disagree": 0, "too_close_to_tell": 1}, "mean_difference": -0.135, "mean_absolute_difference_as_percent_of_the_mean_size": 5.6, "mean_absolute_difference_in_changes_between_members_as_percent_of_their_mean_size": 18.0}, "CCSD(T) on a cluster against r²SCAN+rVV10": {"on_each_member's_sign": {"agree": 2, "disagree": 0}, "on_each_pair's_order": {"agree": 1, "disagree": 0}, "mean_difference": 0.17, "mean_absolute_difference_as_percent_of_the_mean_size": 7.3, "mean_absolute_difference_in_changes_between_members_as_percent_of_their_mean_size": 2.9}}}, {"quantity": "the largest rise on the whole way from the reactants to the products, any desorption included, in eV", "methods_and_checks": [{"for": ["at neighbouring atoms of two dimers in one row (Si–H and Si–H)"], "about": "Plane-wave PAW DFT on slabs in the DFT code, with no zero-point terms. A learned potential proposed the structures, r²SCAN+rVV10 converged them, and any other method is a single point on those. This sort of step missed our check against measurements. Against 6 measured barriers to the desorption of H₂ from Si, Ge and diamond, and of HCl and HBr from Ge, with zero-point terms added and the lowest of our mechanisms for each, r²SCAN+rVV10 was off by 0.33 eV on average (15% of their mean size), and too high in 4. On the same structures the error was 0.34 eV (15%) in HSE06-D3(BJ), 0.43 eV (19%) in rev-vdW-DF2, 0.49 eV (21%) in RPBE. Of 8 differences over 0.3 eV between those cases, r²SCAN+rVV10 had the right sign in 8, and was off by 0.63 eV (39%) on average. Most of the references rest on desorption peaks with an assumed prefactor, and are uncertain by about 15%. The largest misses, on diamond, are each for one mechanism. RPBE has no dispersion term, so can put a state that dispersion binds, as it does a large adsorbed molecule, far too high. The methods' agreement is therefore also counted without it."}, {"for": ["at the two atoms of one dimer (Si–H and Si–H)", "with both atoms from the first of two neighbouring top atoms that aren't dimerised (SiH–H and SiH–H)", "with one atom from each of two neighbouring top atoms that aren't dimerised (SiH–H and SiH–H)"], "about": "Plane-wave PAW DFT on slabs in the DFT code, with no zero-point terms. A learned potential proposed the structures, r²SCAN+rVV10 converged them, and any other method is a single point on those. This sort of step missed our check against measurements. Against 6 measured barriers to the desorption of H₂ from Si, Ge and diamond, and of HCl and HBr from Ge, with zero-point terms added and the lowest of our mechanisms for each, r²SCAN+rVV10 was off by 0.33 eV on average (15% of their mean size), and too high in 4. On the same structures the error was 0.34 eV (15%) in HSE06-D3(BJ), 0.43 eV (19%) in rev-vdW-DF2, 0.49 eV (21%) in RPBE. Of 8 differences over 0.3 eV between those cases, r²SCAN+rVV10 had the right sign in 8, and was off by 0.63 eV (39%) on average. Most of the references rest on desorption peaks with an assumed prefactor, and are uncertain by about 15%. The largest misses, on diamond, are each for one mechanism. RPBE has no dispersion term, so can put a state that dispersion binds, as it does a large adsorbed molecule, far too high. The methods' agreement is therefore also counted without it. A value “on a cluster” is a hybrid's on the slab, corrected to the named method on a cluster that is cut from it, and so isn't independent of that hybrid's."}], "members": [{"member": "at neighbouring atoms of two dimers in one row (Si–H and Si–H)", "r²SCAN+rVV10": 2.35, "HSE06-D3(BJ)": 2.34, "rev-vdW-DF2": 2.2, "RPBE": 2.14}, {"member": "at the two atoms of one dimer (Si–H and Si–H)", "r²SCAN+rVV10": 2.67, "CCSD(T) on a cluster": 2.85, "HSE06-D3(BJ)": 2.63, "rev-vdW-DF2": 2.5, "RPBE": 2.52, "ωB97M-V on a cluster": 2.84}, {"member": "with both atoms from the first of two neighbouring top atoms that aren't dimerised (SiH–H and SiH–H)", "note": "Its own record lists a doubt. Its saddle is very loose, or another motion's.", "r²SCAN+rVV10": 1.98, "CCSD(T) on a cluster": 2.14, "HSE06-D3(BJ)": 2.0, "rev-vdW-DF2": 1.87, "RPBE": 1.9, "ωB97M-V": 2.07}, {"member": "with one atom from each of two neighbouring top atoms that aren't dimerised (SiH–H and SiH–H)", "r²SCAN+rVV10": 2.69, "HSE06-D3(BJ)": 2.68, "rev-vdW-DF2": 2.62, "RPBE": 2.59, "ωB97M-V": 3.11}], "agreement": {"margin": 0.03, "all methods but RPBE and CCSD(T) on a cluster and ωB97M-V on a cluster": {"on_each_member's_sign": {"agree": 4, "disagree": 0}, "on_each_pair's_order": {"agree": 5, "disagree": 0, "too_close_to_tell": 1}}, "all methods": {"on_each_member's_sign": {"agree": 4, "disagree": 0}, "on_each_pair's_order": {"agree": 5, "disagree": 0, "too_close_to_tell": 1}}, "HSE06-D3(BJ) against r²SCAN+rVV10": {"on_each_member's_sign": {"agree": 4, "disagree": 0}, "on_each_pair's_order": {"agree": 5, "disagree": 0, "too_close_to_tell": 1}, "mean_difference": -0.01, "mean_absolute_difference_as_percent_of_the_mean_size": 0.8, "mean_absolute_difference_in_changes_between_members_as_percent_of_their_mean_size": 7.3}, "rev-vdW-DF2 against r²SCAN+rVV10": {"on_each_member's_sign": {"agree": 4, "disagree": 0}, "on_each_pair's_order": {"agree": 5, "disagree": 0, "too_close_to_tell": 1}, "mean_difference": -0.125, "mean_absolute_difference_as_percent_of_the_mean_size": 5.2, "mean_absolute_difference_in_changes_between_members_as_percent_of_their_mean_size": 13.9}, "ωB97M-V against r²SCAN+rVV10": {"on_each_member's_sign": {"agree": 2, "disagree": 0}, "on_each_pair's_order": {"agree": 1, "disagree": 0}, "mean_difference": 0.255, "mean_absolute_difference_as_percent_of_the_mean_size": 10.9, "mean_absolute_difference_in_changes_between_members_as_percent_of_their_mean_size": 46.5}, "RPBE against r²SCAN+rVV10": {"on_each_member's_sign": {"agree": 4, "disagree": 0}, "on_each_pair's_order": {"agree": 5, "disagree": 0, "too_close_to_tell": 1}, "mean_difference": -0.135, "mean_absolute_difference_as_percent_of_the_mean_size": 5.6, "mean_absolute_difference_in_changes_between_members_as_percent_of_their_mean_size": 18.0}, "CCSD(T) on a cluster against r²SCAN+rVV10": {"on_each_member's_sign": {"agree": 2, "disagree": 0}, "on_each_pair's_order": {"agree": 1, "disagree": 0}, "mean_difference": 0.17, "mean_absolute_difference_as_percent_of_the_mean_size": 7.3, "mean_absolute_difference_in_changes_between_members_as_percent_of_their_mean_size": 2.9}}}, {"quantity": "the reaction energy, in eV", "methods_and_checks": [{"for": ["at neighbouring atoms of two dimers in one row (Si–H and Si–H)"], "about": "Plane-wave PAW DFT on slabs in the DFT code, with no zero-point terms. A learned potential proposed the structures, r²SCAN+rVV10 converged them, and any other method is a single point on those. This sort of step missed our check against measurements. Against 6 measured barriers to the desorption of H₂ from Si, Ge and diamond, and of HCl and HBr from Ge, with zero-point terms added and the lowest of our mechanisms for each, r²SCAN+rVV10 was off by 0.33 eV on average (15% of their mean size), and too high in 4. On the same structures the error was 0.34 eV (15%) in HSE06-D3(BJ), 0.43 eV (19%) in rev-vdW-DF2, 0.49 eV (21%) in RPBE. Of 8 differences over 0.3 eV between those cases, r²SCAN+rVV10 had the right sign in 8, and was off by 0.63 eV (39%) on average. Most of the references rest on desorption peaks with an assumed prefactor, and are uncertain by about 15%. The largest misses, on diamond, are each for one mechanism. RPBE has no dispersion term, so can put a state that dispersion binds, as it does a large adsorbed molecule, far too high. The methods' agreement is therefore also counted without it."}, {"for": ["at the two atoms of one dimer (Si–H and Si–H)", "with both atoms from the first of two neighbouring top atoms that aren't dimerised (SiH–H and SiH–H)", "with one atom from each of two neighbouring top atoms that aren't dimerised (SiH–H and SiH–H)"], "about": "Plane-wave PAW DFT on slabs in the DFT code, with no zero-point terms. A learned potential proposed the structures, r²SCAN+rVV10 converged them, and any other method is a single point on those. This sort of step missed our check against measurements. Against 6 measured barriers to the desorption of H₂ from Si, Ge and diamond, and of HCl and HBr from Ge, with zero-point terms added and the lowest of our mechanisms for each, r²SCAN+rVV10 was off by 0.33 eV on average (15% of their mean size), and too high in 4. On the same structures the error was 0.34 eV (15%) in HSE06-D3(BJ), 0.43 eV (19%) in rev-vdW-DF2, 0.49 eV (21%) in RPBE. Of 8 differences over 0.3 eV between those cases, r²SCAN+rVV10 had the right sign in 8, and was off by 0.63 eV (39%) on average. Most of the references rest on desorption peaks with an assumed prefactor, and are uncertain by about 15%. The largest misses, on diamond, are each for one mechanism. RPBE has no dispersion term, so can put a state that dispersion binds, as it does a large adsorbed molecule, far too high. The methods' agreement is therefore also counted without it. A value “on a cluster” is a hybrid's on the slab, corrected to the named method on a cluster that is cut from it, and so isn't independent of that hybrid's."}], "members": [{"member": "at neighbouring atoms of two dimers in one row (Si–H and Si–H)", "r²SCAN+rVV10": 2.26, "HSE06-D3(BJ)": 2.28, "rev-vdW-DF2": 2.2, "RPBE": 2.05}, {"member": "at the two atoms of one dimer (Si–H and Si–H)", "r²SCAN+rVV10": 2.17, "CCSD(T) on a cluster": 2.1, "HSE06-D3(BJ)": 2.14, "rev-vdW-DF2": 1.94, "RPBE": 1.85, "ωB97M-V on a cluster": 2.28}, {"member": "with both atoms from the first of two neighbouring top atoms that aren't dimerised (SiH–H and SiH–H)", "note": "Its own record lists a doubt.", "r²SCAN+rVV10": 1.83, "CCSD(T) on a cluster": 1.98, "HSE06-D3(BJ)": 1.83, "rev-vdW-DF2": 1.59, "RPBE": 1.44, "ωB97M-V": 1.97}, {"member": "with one atom from each of two neighbouring top atoms that aren't dimerised (SiH–H and SiH–H)", "r²SCAN+rVV10": 0.27, "CCSD(T) on a cluster": 0.34, "HSE06-D3(BJ)": 0.28, "rev-vdW-DF2": 0.22, "RPBE": 0.0, "ωB97M-V": 0.39}], "agreement": {"margin": 0.03, "all methods but RPBE and CCSD(T) on a cluster and ωB97M-V on a cluster": {"on_each_member's_sign": {"agree": 4, "disagree": 0}, "on_each_pair's_order": {"agree": 6, "disagree": 0}}, "all methods": {"on_each_member's_sign": {"agree": 3, "disagree": 0, "too_close_to_tell": 1}, "on_each_pair's_order": {"agree": 6, "disagree": 0}}, "HSE06-D3(BJ) against r²SCAN+rVV10": {"on_each_member's_sign": {"agree": 4, "disagree": 0}, "on_each_pair's_order": {"agree": 6, "disagree": 0}, "mean_difference": 0.0, "mean_absolute_difference_as_percent_of_the_mean_size": 0.9, "mean_absolute_difference_in_changes_between_members_as_percent_of_their_mean_size": 2.5}, "rev-vdW-DF2 against r²SCAN+rVV10": {"on_each_member's_sign": {"agree": 4, "disagree": 0}, "on_each_pair's_order": {"agree": 6, "disagree": 0}, "mean_difference": -0.145, "mean_absolute_difference_as_percent_of_the_mean_size": 8.9, "mean_absolute_difference_in_changes_between_members_as_percent_of_their_mean_size": 11.7}, "ωB97M-V against r²SCAN+rVV10": {"on_each_member's_sign": {"agree": 2, "disagree": 0}, "on_each_pair's_order": {"agree": 1, "disagree": 0}, "mean_difference": 0.13, "mean_absolute_difference_as_percent_of_the_mean_size": 12.4, "mean_absolute_difference_in_changes_between_members_as_percent_of_their_mean_size": 1.3}, "RPBE against r²SCAN+rVV10": {"on_each_member's_sign": {"agree": 3, "disagree": 0, "too_close_to_tell": 1}, "on_each_pair's_order": {"agree": 6, "disagree": 0}, "mean_difference": -0.297, "mean_absolute_difference_as_percent_of_the_mean_size": 18.2, "mean_absolute_difference_in_changes_between_members_as_percent_of_their_mean_size": 9.4}, "CCSD(T) on a cluster against r²SCAN+rVV10": {"on_each_member's_sign": {"agree": 3, "disagree": 0}, "on_each_pair's_order": {"agree": 3, "disagree": 0}, "mean_difference": 0.05, "mean_absolute_difference_as_percent_of_the_mean_size": 6.8, "mean_absolute_difference_in_changes_between_members_as_percent_of_their_mean_size": 11.6}}}]}